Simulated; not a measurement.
{"formula": "Cs2LiCeAt6", "space_group": "Fm-3m", "property": "electric field gradients and quadrupole couplings", "method": {"name": "r²SCAN+rVV10", "program": "dft", "known_error": "In our tests on 74 crystals, none a known magnet or with a U, 83 quadrupole couplings lay typically 10% from the measured ones, but small ones can be far off, and in four salts with nearly degenerate d orbitals Fe's Mössbauer splittings were mostly 1.6 to 3 times too large."}, "notes": ["The gradients are for atoms at rest. Vzz is the tensor's principal value of largest size.", "Spin–orbit coupling is left out, which can move the gradients at and beside Ce and At. In our tests it moved some heavy elements' by next to nothing, and Bi's in Bi₂Se₃ by over half.", "We haven't compared a gradient at At with measurement, so the known error doesn't cover it.", "The gradients are those of the magnetic state, whose order, uneven filling of the orbitals or slight distortion can give a site a gradient or an asymmetry that the structure's symmetry forbids. Where it makes a site's atoms differ, the largest is given.", "The remaining notes are on the crystal's structure and ground state.", "Nearly all the compounds of At from which the hull is built are copies of like elements' compounds, so a missing competing phase is likelier than usual.", "r²SCAN leaves the 4f electron of trivalent Ce at the Fermi level, which can make an insulator a metal. A partly filled 4f shell has several states in r²SCAN, and a calculation can end in one that is up to 0.1 eV per atom above the lowest. Spin–orbit coupling, left out unless a result names it, is strong in At. In our r²SCAN tests it raised four astatides' formation energies by 0.2 eV per At atom, lowered KAtF₄'s by as much, and narrowed the astatides' gaps by up to 0.9 eV.", "r²SCAN+rVV10 can choose the wrong magnetic order, or give one to a crystal that really has none."], "caution": "The crystal's structure or ground state is in some doubt; see the notes after the results.", "structure": {"cell": {"a": 12.36}, "sites": [["Cs", "8c", 0.25, 0.25, 0.25], ["Li", "4a", 0, 0, 0], ["Ce", "4b", 0.5, 0.5, 0.5], ["At", "24e", 0.2426, 0, 0]], "relaxed_in": "r²SCAN+rVV10", "starting_structure": "a guess, made by putting other elements into another crystal's structure, with its cell estimated from like compounds, by learned potentials and a fit to DFT's volumes"}, "values": {"sites": {"Cs": {"Vzz_1e21_V_per_m2": 0.0}, "Li": {"Vzz_1e21_V_per_m2": 0.0}, "Ce": {"Vzz_1e21_V_per_m2": 0.0}, "At": {"Vzz_1e21_V_per_m2": 24.2, "asymmetry": 0.0, "Vzz_axis": "along ⟨100⟩ (along its bonds to Ce and Li)"}}}, "ground_state": {"method": "r²SCAN+rVV10", "program": "dft", "energy_above_hull_meV_per_atom": 13, "magnetic_order": "ferromagnetic", "kind_of_order_is_decided_in_this_method": false}, "notes_on_the_results": {"notes": ["Among the atoms of At, Vzz lies along 3 different directions.", "The remaining notes are on the crystal's structure and ground state.", "The magnetic order is undecided, since the lowest states are too close to rank with confidence. The spins lie 8.7 Å or more apart and hardly couple, so they would be paramagnetic at all but the lowest temperatures.", "Beside the open 4f shell of trivalent Ce, the gap in r²SCAN+rVV10 usually opens at the 4f levels, and one of this size was typically a third of HSE06's in our tests."]}, "run_times": {"this_property": ["r²SCAN+rVV10 single point with electric field gradients, 2 runs (10 atoms, 108 k-points, spin-polarised): 2.9 to 3.0 min each on 4 vCPUs (Intel Xeon).", "r²SCAN+rVV10 single point (10 atoms, 108 k-points, spin-polarised): 2.9 min on 4 vCPUs (Intel Xeon).", "Together these used 35 vCPU-minutes."]}}